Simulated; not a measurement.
{"series": "Fluorite oxides with 1 Al on cation sites, 1 Gd on cation sites and 1 anion vacancy, in a cell of 32 formula units, stress-free", "what_changes": "the host", "about": "These values are gathered from the members' own records, and the series may have further members that aren't given here. A pair of members is compared in the methods that have both. The methods disagree on it if two put it in opposite orders, each by more than any stated margin, and it's otherwise too close to tell if one is within that margin. Signs are counted likewise. A percentage is null where the mean size is within the margin. Agreement between methods doesn't show that they're right.", "quantities": [{"quantity": "the monoclinic (P2₁/c) phase's energy over the polar phase's, in meV per formula unit", "methods_and_checks": ["DFT, from structures that the learned potential PET-MAD proposed. Each semilocal functional has its own relaxations, and any other method is a single point on those of r²SCAN+rVV10. The nearest checks against measurements follow, for r²SCAN+rVV10. The tetragonal phase's energy over the monoclinic's at 0 K, against the heats of that change in hot HfO2 and ZrO2: 28% too high on 2 values (mark 30%); the change is 98% off. This missed our marks. Whether the dopants with which one lab found a high remanent polarisation (Y, La, Sr, Ba, Nd, Sm and Er) favour polar over monoclinic HfO2, at 6.25%, more than those with a low one (Al, Ga, In, Mg, Co and Ni): 42 of 42 pairs go the right way. This met our marks. The order within either group wasn't tested. Which way HfO2's phases move with more Y, Sr, Ba, Mg or Ce, against experiment: 5 of 6 go the right way. This met our marks. The wrong one is Mg's."], "members": [{"member": "Hf0.5Zr0.5O2", "r²SCAN+rVV10": -36.0, "r²SCAN": -48.6, "PBEsol": -52.0, "LDA": -42.0, "HSE06": -57.5}, {"member": "HfO2", "r²SCAN+rVV10": -43.1, "r²SCAN": -56.1, "PBEsol": -57.4, "LDA": -48.7, "HSE06": -62.2}, {"member": "ZrO2", "r²SCAN+rVV10": -31.9, "r²SCAN": -43.6, "PBEsol": -48.6, "LDA": -38.1, "HSE06": -53.4}], "agreement": {"margin": 2.0, "all methods": {"on_each_member's_sign": {"agree": 3, "disagree": 0}, "on_each_pair's_order": {"agree": 3, "disagree": 0}}, "r²SCAN against r²SCAN+rVV10": {"on_each_member's_sign": {"agree": 3, "disagree": 0}, "on_each_pair's_order": {"agree": 3, "disagree": 0}, "mean_difference": -12.4, "mean_absolute_difference_as_percent_of_the_mean_size": 33.6, "mean_absolute_difference_in_changes_between_members_as_percent_of_their_mean_size": 11.6}, "PBEsol against r²SCAN+rVV10": {"on_each_member's_sign": {"agree": 3, "disagree": 0}, "on_each_pair's_order": {"agree": 3, "disagree": 0}, "mean_difference": -15.7, "mean_absolute_difference_as_percent_of_the_mean_size": 42.3, "mean_absolute_difference_in_changes_between_members_as_percent_of_their_mean_size": 21.4}, "LDA against r²SCAN+rVV10": {"on_each_member's_sign": {"agree": 3, "disagree": 0}, "on_each_pair's_order": {"agree": 3, "disagree": 0}, "mean_difference": -5.93, "mean_absolute_difference_as_percent_of_the_mean_size": 16.0, "mean_absolute_difference_in_changes_between_members_as_percent_of_their_mean_size": 5.4}, "HSE06 against r²SCAN+rVV10": {"on_each_member's_sign": {"agree": 3, "disagree": 0}, "on_each_pair's_order": {"agree": 3, "disagree": 0}, "mean_difference": -20.7, "mean_absolute_difference_as_percent_of_the_mean_size": 55.9, "mean_absolute_difference_in_changes_between_members_as_percent_of_their_mean_size": 21.4}}}, {"quantity": "the tetragonal (P4₂/nmc) phase's energy over the polar phase's, in meV per formula unit", "methods_and_checks": ["DFT, from structures that the learned potential PET-MAD proposed. Each semilocal functional has its own relaxations, and any other method is a single point on those of r²SCAN+rVV10. The nearest checks against measurements follow, for r²SCAN+rVV10. The tetragonal phase's energy over the monoclinic's at 0 K, against the heats of that change in hot HfO2 and ZrO2: 28% too high on 2 values (mark 30%); the change is 98% off. This missed our marks. Whether the dopants with which one lab found a high remanent polarisation (Y, La, Sr, Ba, Nd, Sm and Er) favour polar over monoclinic HfO2, at 6.25%, more than those with a low one (Al, Ga, In, Mg, Co and Ni): 42 of 42 pairs go the right way. This met our marks. The order within either group wasn't tested. Which way HfO2's phases move with more Y, Sr, Ba, Mg or Ce, against experiment: 5 of 6 go the right way. This met our marks. The wrong one is Mg's."], "members": [{"member": "Hf0.5Zr0.5O2", "r²SCAN+rVV10": 9.9, "r²SCAN": 13.9, "PBEsol": 10.2, "LDA": -1.3, "HSE06": 13.5}, {"member": "HfO2", "note": "Its own record lists a doubt. The cell that is listed as tetragonal is so only on average. It has distorted with the cell's own period, and only 50% of the Hf and Zr that could have eight bonds keep them. An undistorted tetragonal phase would lie higher.", "r²SCAN+rVV10": 19.1, "r²SCAN": 18.8, "PBEsol": 18.9, "LDA": 14.1, "HSE06": 16.2}, {"member": "ZrO2", "r²SCAN+rVV10": -11.0, "r²SCAN": -4.5, "PBEsol": -8.8, "LDA": -26.5, "HSE06": -1.9}], "agreement": {"margin": 2.0, "all methods": {"on_each_member's_sign": {"agree": 1, "disagree": 0, "too_close_to_tell": 2}, "on_each_pair's_order": {"agree": 3, "disagree": 0}}, "r²SCAN against r²SCAN+rVV10": {"on_each_member's_sign": {"agree": 3, "disagree": 0}, "on_each_pair's_order": {"agree": 3, "disagree": 0}, "mean_difference": 3.4, "mean_absolute_difference_as_percent_of_the_mean_size": 27.0, "mean_absolute_difference_in_changes_between_members_as_percent_of_their_mean_size": 22.6}, "PBEsol against r²SCAN+rVV10": {"on_each_member's_sign": {"agree": 3, "disagree": 0}, "on_each_pair's_order": {"agree": 3, "disagree": 0}, "mean_difference": 0.767, "mean_absolute_difference_as_percent_of_the_mean_size": 6.8, "mean_absolute_difference_in_changes_between_members_as_percent_of_their_mean_size": 8.0}, "LDA against r²SCAN+rVV10": {"on_each_member's_sign": {"agree": 2, "disagree": 0, "too_close_to_tell": 1}, "on_each_pair's_order": {"agree": 3, "disagree": 0}, "mean_difference": -10.6, "mean_absolute_difference_as_percent_of_the_mean_size": 79.2, "mean_absolute_difference_in_changes_between_members_as_percent_of_their_mean_size": 34.9}, "HSE06 against r²SCAN+rVV10": {"on_each_member's_sign": {"agree": 2, "disagree": 0, "too_close_to_tell": 1}, "on_each_pair's_order": {"agree": 3, "disagree": 0}, "mean_difference": 3.27, "mean_absolute_difference_as_percent_of_the_mean_size": 39.0, "mean_absolute_difference_in_changes_between_members_as_percent_of_their_mean_size": 39.9}}}, {"quantity": "the polar phase's gap, in eV", "methods_and_checks": ["DFT, from structures that the learned potential PET-MAD proposed. Each semilocal functional has its own relaxations, and any other method is a single point on those of r²SCAN+rVV10. The gap counts a defect's level. The nearest checks against measurements follow. The HSE06 gap, against a film of Hf0.5Zr0.5O2: 6% too high on 1 value (mark 10%). This met our marks."], "members": [{"member": "Hf0.5Zr0.5O2", "r²SCAN+rVV10": 4.13, "r²SCAN": 4.21, "PBEsol": 3.69, "LDA": 3.66, "HSE06": 5.29}, {"member": "HfO2", "r²SCAN+rVV10": 4.22, "r²SCAN": 4.32, "PBEsol": 3.78, "LDA": 3.72, "HSE06": 5.4}, {"member": "ZrO2", "r²SCAN+rVV10": 4.04, "r²SCAN": 4.11, "PBEsol": 3.61, "LDA": 3.58, "HSE06": 5.19}], "agreement": {"margin": 0.03, "all methods": {"on_each_member's_sign": {"agree": 3, "disagree": 0}, "on_each_pair's_order": {"agree": 3, "disagree": 0}}, "r²SCAN against r²SCAN+rVV10": {"on_each_member's_sign": {"agree": 3, "disagree": 0}, "on_each_pair's_order": {"agree": 3, "disagree": 0}, "mean_difference": 0.0833, "mean_absolute_difference_as_percent_of_the_mean_size": 2.0, "mean_absolute_difference_in_changes_between_members_as_percent_of_their_mean_size": 16.7}, "PBEsol against r²SCAN+rVV10": {"on_each_member's_sign": {"agree": 3, "disagree": 0}, "on_each_pair's_order": {"agree": 3, "disagree": 0}, "mean_difference": -0.437, "mean_absolute_difference_as_percent_of_the_mean_size": 10.6, "mean_absolute_difference_in_changes_between_members_as_percent_of_their_mean_size": 5.6}, "LDA against r²SCAN+rVV10": {"on_each_member's_sign": {"agree": 3, "disagree": 0}, "on_each_pair's_order": {"agree": 3, "disagree": 0}, "mean_difference": -0.477, "mean_absolute_difference_as_percent_of_the_mean_size": 11.5, "mean_absolute_difference_in_changes_between_members_as_percent_of_their_mean_size": 22.2}, "HSE06 against r²SCAN+rVV10": {"on_each_member's_sign": {"agree": 3, "disagree": 0}, "on_each_pair's_order": {"agree": 3, "disagree": 0}, "mean_difference": 1.16, "mean_absolute_difference_as_percent_of_the_mean_size": 28.2, "mean_absolute_difference_in_changes_between_members_as_percent_of_their_mean_size": 16.7}}}, {"quantity": "the barrier to uniform reversal by the tetragonal structure, in meV per formula unit", "methods_and_checks": ["DFT, from structures that the learned potential PET-MAD proposed. Each semilocal functional has its own relaxations, and any other method is a single point on those of r²SCAN+rVV10. A barrier is its top over the starting state, so it leaves out the larger climb from any lower structure on the way. Barriers have no measured values. The nearest checks against measurements follow, for r²SCAN+rVV10. The steepest slope of a uniform reversal's energy against its polarisation, on the route where it's least, against the coercive fields along c of (111) HfO2 films with Ce, Y or Zr: 7.7 times as large on 5 values (mark 50%). This missed our marks. Films switch by nuclei and moving walls."], "members": [{"member": "Hf0.5Zr0.5O2", "r²SCAN+rVV10": 39.5, "r²SCAN": 36.9, "PBEsol": 39.0, "LDA": 34.7, "HSE06": 37.8}, {"member": "HfO2", "r²SCAN+rVV10": 56.9, "r²SCAN": 53.0, "PBEsol": 54.2, "LDA": 56.6, "HSE06": 50.1}, {"member": "ZrO2", "r²SCAN+rVV10": 21.0, "r²SCAN": 25.8, "PBEsol": 21.2, "LDA": 18.5, "HSE06": 21.9}], "agreement": {"margin": 2.0, "all methods": {"on_each_member's_sign": {"agree": 3, "disagree": 0}, "on_each_pair's_order": {"agree": 3, "disagree": 0}}, "r²SCAN against r²SCAN+rVV10": {"on_each_member's_sign": {"agree": 3, "disagree": 0}, "on_each_pair's_order": {"agree": 3, "disagree": 0}, "mean_difference": -0.567, "mean_absolute_difference_as_percent_of_the_mean_size": 9.6, "mean_absolute_difference_in_changes_between_members_as_percent_of_their_mean_size": 24.2}, "PBEsol against r²SCAN+rVV10": {"on_each_member's_sign": {"agree": 3, "disagree": 0}, "on_each_pair's_order": {"agree": 3, "disagree": 0}, "mean_difference": -1.0, "mean_absolute_difference_as_percent_of_the_mean_size": 2.9, "mean_absolute_difference_in_changes_between_members_as_percent_of_their_mean_size": 8.1}, "LDA against r²SCAN+rVV10": {"on_each_member's_sign": {"agree": 3, "disagree": 0}, "on_each_pair's_order": {"agree": 3, "disagree": 0}, "mean_difference": -2.53, "mean_absolute_difference_as_percent_of_the_mean_size": 6.5, "mean_absolute_difference_in_changes_between_members_as_percent_of_their_mean_size": 12.5}, "HSE06 against r²SCAN+rVV10": {"on_each_member's_sign": {"agree": 3, "disagree": 0}, "on_each_pair's_order": {"agree": 3, "disagree": 0}, "mean_difference": -2.53, "mean_absolute_difference_as_percent_of_the_mean_size": 8.0, "mean_absolute_difference_in_changes_between_members_as_percent_of_their_mean_size": 21.4}}}, {"quantity": "the barrier to uniform reversal across the cation planes, in meV per formula unit", "methods_and_checks": ["DFT, from structures that the learned potential PET-MAD proposed. Each semilocal functional has its own relaxations, and any other method is a single point on those of r²SCAN+rVV10. A barrier is its top over the starting state, so it leaves out the larger climb from any lower structure on the way. Barriers have no measured values. The nearest checks against measurements follow, for r²SCAN+rVV10. The steepest slope of a uniform reversal's energy against its polarisation, on the route where it's least, against the coercive fields along c of (111) HfO2 films with Ce, Y or Zr: 7.7 times as large on 5 values (mark 50%). This missed our marks. Films switch by nuclei and moving walls."], "members": [{"member": "Hf0.5Zr0.5O2", "r²SCAN+rVV10": 132.4, "r²SCAN": 145.4, "PBEsol": 133.7, "LDA": 129.1, "HSE06": 162.2}, {"member": "HfO2", "r²SCAN+rVV10": 145.9, "r²SCAN": 159.3, "PBEsol": 146.3, "LDA": 141.5, "HSE06": 174.9}, {"member": "ZrO2", "r²SCAN+rVV10": 115.7, "r²SCAN": 128.9, "PBEsol": 118.6, "LDA": 113.9, "HSE06": 147.7}], "agreement": {"margin": 2.0, "all methods": {"on_each_member's_sign": {"agree": 3, "disagree": 0}, "on_each_pair's_order": {"agree": 3, "disagree": 0}}, "r²SCAN against r²SCAN+rVV10": {"on_each_member's_sign": {"agree": 3, "disagree": 0}, "on_each_pair's_order": {"agree": 3, "disagree": 0}, "mean_difference": 13.2, "mean_absolute_difference_as_percent_of_the_mean_size": 10.1, "mean_absolute_difference_in_changes_between_members_as_percent_of_their_mean_size": 1.3}, "PBEsol against r²SCAN+rVV10": {"on_each_member's_sign": {"agree": 3, "disagree": 0}, "on_each_pair's_order": {"agree": 3, "disagree": 0}, "mean_difference": 1.53, "mean_absolute_difference_as_percent_of_the_mean_size": 1.2, "mean_absolute_difference_in_changes_between_members_as_percent_of_their_mean_size": 8.3}, "LDA against r²SCAN+rVV10": {"on_each_member's_sign": {"agree": 3, "disagree": 0}, "on_each_pair's_order": {"agree": 3, "disagree": 0}, "mean_difference": -3.17, "mean_absolute_difference_as_percent_of_the_mean_size": 2.4, "mean_absolute_difference_in_changes_between_members_as_percent_of_their_mean_size": 8.6}, "HSE06 against r²SCAN+rVV10": {"on_each_member's_sign": {"agree": 3, "disagree": 0}, "on_each_pair's_order": {"agree": 3, "disagree": 0}, "mean_difference": 30.3, "mean_absolute_difference_as_percent_of_the_mean_size": 23.0, "mean_absolute_difference_in_changes_between_members_as_percent_of_their_mean_size": 9.9}}}, {"quantity": "the barrier on the lowest free path found, in meV per formula unit", "methods_and_checks": ["DFT, from structures that the learned potential PET-MAD proposed. Each semilocal functional has its own relaxations, and any other method is a single point on those of r²SCAN+rVV10. A barrier is its top over the starting state, so it leaves out the larger climb from any lower structure on the way. On a free path the rows of atoms needn't reverse in step, so its barrier depends on the cell's size. The main method is r²SCAN+rVV10. The other methods have only the saddle that is highest in the main one. Barriers have no measured values. The nearest checks against measurements follow, for r²SCAN+rVV10. The steepest slope of a uniform reversal's energy against its polarisation, on the route where it's least, against the coercive fields along c of (111) HfO2 films with Ce, Y or Zr: 7.7 times as large on 5 values (mark 50%). This missed our marks. Films switch by nuclei and moving walls."], "members": [{"member": "Hf0.5Zr0.5O2", "note": "Its own record lists a doubt. In LDA no saddle was found near the free path's top, so it has no value there.", "r²SCAN+rVV10": 25.2, "r²SCAN": 28.3, "PBEsol": 23.6, "HSE06": 27.3}, {"member": "HfO2", "note": "Its own record lists a doubt. In LDA no saddle was found near the free path's top, so it has no value there.", "r²SCAN+rVV10": 44.0, "r²SCAN": 42.4, "PBEsol": 41.6, "HSE06": 38.4}, {"member": "ZrO2", "r²SCAN+rVV10": 13.5, "r²SCAN": 13.4, "PBEsol": 14.6, "LDA": 10.5, "HSE06": 13.6}], "agreement": {"margin": 2.0, "all methods": {"on_each_member's_sign": {"agree": 3, "disagree": 0}, "on_each_pair's_order": {"agree": 3, "disagree": 0}}, "r²SCAN against r²SCAN+rVV10": {"on_each_member's_sign": {"agree": 3, "disagree": 0}, "on_each_pair's_order": {"agree": 3, "disagree": 0}, "mean_difference": 0.467, "mean_absolute_difference_as_percent_of_the_mean_size": 5.8, "mean_absolute_difference_in_changes_between_members_as_percent_of_their_mean_size": 15.4}, "PBEsol against r²SCAN+rVV10": {"on_each_member's_sign": {"agree": 3, "disagree": 0}, "on_each_pair's_order": {"agree": 3, "disagree": 0}, "mean_difference": -0.967, "mean_absolute_difference_as_percent_of_the_mean_size": 6.2, "mean_absolute_difference_in_changes_between_members_as_percent_of_their_mean_size": 11.5}, "HSE06 against r²SCAN+rVV10": {"on_each_member's_sign": {"agree": 3, "disagree": 0}, "on_each_pair's_order": {"agree": 3, "disagree": 0}, "mean_difference": -1.13, "mean_absolute_difference_as_percent_of_the_mean_size": 9.4, "mean_absolute_difference_in_changes_between_members_as_percent_of_their_mean_size": 25.2}}}, {"quantity": "the polarisation that reverses by the tetragonal structure, in μC/cm²", "methods_and_checks": ["DFT, from structures that the learned potential PET-MAD proposed. Each semilocal functional has its own relaxations, and any other method is a single point on those of r²SCAN+rVV10. The nearest checks against measurements follow, for r²SCAN+rVV10. The polarisation by the tetragonal route, against spontaneous ones inferred from Y-doped HfO2 films: 12% off on 3 values (mark 20%). This met our marks. That polarisation, against √3 times the remanent one of (111) HfO2 films with Ce, Y or Zr: 2.1 times as large on 5 values (mark 20%); the changes are 46% off; 2 of 2 go the right way. This missed our marks. A remanent value counts only the part of a film that is polar and switches."], "members": [{"member": "Hf0.5Zr0.5O2", "r²SCAN+rVV10": 47.3, "r²SCAN": 44.7, "PBEsol": 48.0, "LDA": 50.2}, {"member": "HfO2", "r²SCAN+rVV10": 47.9, "r²SCAN": 45.8, "PBEsol": 48.3, "LDA": 50.8}, {"member": "ZrO2", "r²SCAN+rVV10": 43.8, "r²SCAN": 41.6, "PBEsol": 45.1, "LDA": 46.8}], "agreement": {"margin": 0.3, "all methods": {"on_each_member's_sign": {"agree": 3, "disagree": 0}, "on_each_pair's_order": {"agree": 2, "disagree": 0, "too_close_to_tell": 1}}, "r²SCAN against r²SCAN+rVV10": {"on_each_member's_sign": {"agree": 3, "disagree": 0}, "on_each_pair's_order": {"agree": 3, "disagree": 0}, "mean_difference": -2.3, "mean_absolute_difference_as_percent_of_the_mean_size": 5.0, "mean_absolute_difference_in_changes_between_members_as_percent_of_their_mean_size": 12.2}, "PBEsol against r²SCAN+rVV10": {"on_each_member's_sign": {"agree": 3, "disagree": 0}, "on_each_pair's_order": {"agree": 2, "disagree": 0, "too_close_to_tell": 1}, "mean_difference": 0.8, "mean_absolute_difference_as_percent_of_the_mean_size": 1.7, "mean_absolute_difference_in_changes_between_members_as_percent_of_their_mean_size": 22.0}, "LDA against r²SCAN+rVV10": {"on_each_member's_sign": {"agree": 3, "disagree": 0}, "on_each_pair's_order": {"agree": 3, "disagree": 0}, "mean_difference": 2.93, "mean_absolute_difference_as_percent_of_the_mean_size": 6.3, "mean_absolute_difference_in_changes_between_members_as_percent_of_their_mean_size": 2.4}}}, {"quantity": "the polarisation that reverses across the cation planes, in μC/cm²", "methods_and_checks": ["DFT, from structures that the learned potential PET-MAD proposed. Each semilocal functional has its own relaxations, and any other method is a single point on those of r²SCAN+rVV10. The nearest checks against measurements follow, for r²SCAN+rVV10. The polarisation by the tetragonal route, against spontaneous ones inferred from Y-doped HfO2 films: 12% off on 3 values (mark 20%). This met our marks. That polarisation, against √3 times the remanent one of (111) HfO2 films with Ce, Y or Zr: 2.1 times as large on 5 values (mark 20%); the changes are 46% off; 2 of 2 go the right way. This missed our marks. A remanent value counts only the part of a film that is polar and switches."], "members": [{"member": "Hf0.5Zr0.5O2", "r²SCAN+rVV10": 70.0, "r²SCAN": 71.6, "PBEsol": 69.7, "LDA": 69.3}, {"member": "HfO2", "r²SCAN+rVV10": 70.3, "r²SCAN": 71.8, "PBEsol": 69.9, "LDA": 69.4}, {"member": "ZrO2", "r²SCAN+rVV10": 69.9, "r²SCAN": 71.4, "PBEsol": 69.6, "LDA": 69.3}], "agreement": {"margin": 0.3, "all methods": {"on_each_member's_sign": {"agree": 3, "disagree": 0}, "on_each_pair's_order": {"agree": 0, "disagree": 0, "too_close_to_tell": 3}}, "r²SCAN against r²SCAN+rVV10": {"on_each_member's_sign": {"agree": 3, "disagree": 0}, "on_each_pair's_order": {"agree": 1, "disagree": 0, "too_close_to_tell": 2}, "mean_difference": 1.53, "mean_absolute_difference_as_percent_of_the_mean_size": 2.2, "mean_absolute_difference_in_changes_between_members_as_percent_of_their_mean_size": null}, "PBEsol against r²SCAN+rVV10": {"on_each_member's_sign": {"agree": 3, "disagree": 0}, "on_each_pair's_order": {"agree": 0, "disagree": 0, "too_close_to_tell": 3}, "mean_difference": -0.333, "mean_absolute_difference_as_percent_of_the_mean_size": 0.5, "mean_absolute_difference_in_changes_between_members_as_percent_of_their_mean_size": null}, "LDA against r²SCAN+rVV10": {"on_each_member's_sign": {"agree": 3, "disagree": 0}, "on_each_pair's_order": {"agree": 0, "disagree": 0, "too_close_to_tell": 3}, "mean_difference": -0.733, "mean_absolute_difference_as_percent_of_the_mean_size": 1.0, "mean_absolute_difference_in_changes_between_members_as_percent_of_their_mean_size": null}}}]}